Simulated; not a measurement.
{"formula": "GaHfSbO6", "space_group": "P4_2nm", "property": "band gap", "method": {"name": "HSE06, without phonons or spin–orbit coupling, but for the values that name the coupling", "program": "dft"}, "notes": ["The change that spin–orbit coupling makes to the gap is from HSE06 made self-consistent with it."], "structure": {"cell": {"a": 4.693, "c": 9.307}, "sites": [["Ga", "2a", 0, 0, 0], ["Hf", "2a", 0, 0, 0.3317], ["Sb", "2a", 0, 0, 0.6669], ["O", "4c", 0.1878, 0.1878, 0.8328], ["O", "4c", 0.1988, 0.1988, 0.5064], ["O", "4c", 0.2002, 0.2002, 0.1621]], "relaxed_in": "r²SCAN", "starting_structure": "a calculated one from the Alexandria database"}, "values": {"band_gap_eV": 4.33, "gap_type": "direct", "valence_top_at": "Γ", "conduction_bottom_at": "Γ", "least_direct_gap_eV": 4.33, "band_gap_with_spin_orbit_eV": 4.33, "least_direct_gap_with_spin_orbit_eV": 4.33}, "ground_state": {"method": "r²SCAN", "program": "dft", "energy_above_hull_meV_per_atom": 35, "band_gap_eV": 3.22, "band_gap_with_spin_orbit_eV": 3.22, "magnetic_order": "none"}, "notes_on_the_results": {"on_the_method": {"known_error": "In our tests on crystals other than halides to which it gave 4 to 6 eV, HSE06 missed 14 measured band gaps by 0.4 eV on average, nearly always too narrow, and 28 edges of absorption by as much, either way."}}, "run_times": {"this_property": ["HSE06 single point with band energies (18 atoms, 32 k-points, bands at 1 k-point): 25 s on 16 vCPUs (AMD EPYC).", "HSE06 single point (18 atoms, 18 k-points): 13 s on 16 vCPUs (AMD EPYC).", "HSE06+SOC single point (18 atoms, 18 k-points): 51 s on 16 vCPUs (AMD EPYC).", "Together these used 24 vCPU-minutes."]}}